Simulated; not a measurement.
{"formula": "CaC2S2O6F6", "space_group": "R-3", "property": "electronic permittivity and Born charges", "method": {"name": "HSE06 perturbation theory, with the ions held, on the structure from r²SCAN+rVV10", "program": "dft", "known_error": "In our tests of HSE06 on 19 crystals without moments, the electronic permittivity was typically 2% from the measured one, and at worst 35% too low."}, "notes": ["The indices and the reflectance, at normal incidence, hold well below the gap and above the vibrations, and the polarisability is by Clausius and Mossotti's relation. A single permittivity is a mean over directions, and the single index and the reflectance follow from the mean electronic permittivity. The principal indices are listed lowest first, and the birefringence is their spread.", "Tensors have x along a and y in the plane of a and b, and a Born tensor is that of the atom at its site's listed position, with a row for each direction of the field.", "The structure's stability wasn't tested in HSE06.", "The remaining notes are on the crystal's structure and ground state.", "The gap in r²SCAN+rVV10 is typically 20 to 30% too narrow, by our tests."], "structure": {"cell": {"a": 5.236, "c": 31.18}, "sites": [["Ca", "3a", 0, 0, 0], ["C", "6c", 0, 0, 0.2182], ["S", "6c", 0, 0, 0.2773], ["O", "18f", 0.0536, 0.4098, 0.3778], ["F", "18f", 0.0325, 0.254, 0.204]], "relaxed_in": "r²SCAN+rVV10", "starting_structure": "a calculated one from the Materials Cloud three-dimensional crystals database, as copied in the data set Massive Atomic Diversity"}, "values": {"electronic_permittivity": 2.0, "refractive_index": 1.41, "principal_refractive_indices": [1.411, 1.416, 1.416], "birefringence": 0.005, "reflectance_below_the_gap": 0.029, "electronic_polarisability_Å3_per_formula_unit": 14.7, "electronic_permittivity_tensor": [[2.01, 0, 0], [0, 2.01, 0], [0, 0, 1.99]], "born_charges_e": [{"site": "Ca", "mean": 2.46, "tensor": [[2.59, -0.32, 0], [0.32, 2.59, 0], [0, 0, 2.21]]}, {"site": "C", "mean": 1.87, "tensor": [[1.8, -0.01, 0], [0.01, 1.8, 0], [0, 0, 2.02]]}, {"site": "S", "mean": 2.83, "tensor": [[3.2, 0.22, 0], [-0.22, 3.2, 0], [0, 0, 2.1]]}, {"site": "O", "mean": -1.32, "tensor": [[-1.45, -0.59, -0.41], [-0.56, -1.46, -0.38], [-0.4, -0.39, -1.04]]}, {"site": "F", "mean": -0.66, "tensor": [[-0.41, 0.26, -0.15], [0.26, -0.87, 0.36], [-0.14, 0.32, -0.7]]}]}, "ground_state": {"method": "r²SCAN+rVV10", "program": "dft", "energy_above_hull_meV_per_atom": 152, "magnetic_order": "none"}, "run_times": {"this_property": ["HSE06 single point (17 atoms, 16 k-points): 10 s on 16 vCPUs (AMD EPYC).", "HSE06 DFPT permittivity and Born charges with their ground state (17 atoms, 16 k-points): 3.6 min on 16 vCPUs (AMD EPYC).", "Together these used 61 vCPU-minutes."]}}